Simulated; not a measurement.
{"formula": "SeS", "space_group": "P2_12_12_1", "property": "infrared spectrum", "method": {"name": "r²SCAN+rVV10, from the harmonic vibrations at Γ and the Born charges, with the response to a field in r²SCAN", "program": "dft", "known_error": "In our tests of r²SCAN on 200 measured infrared and Raman lines of 41 crystals, half of the frequencies were within 1.6% and nine in ten within 7%, soft ones worst, but no intensity was compared with a measurement."}, "notes": ["By symmetry, the optical modes are 12A, seen in Raman spectra alone; and 11B1 + 11B2 + 11B3, seen in both Raman and infrared spectra.", "Only a few kinds of bond are examined in naming a mode's motion, so it may also stretch others.", "The lines are at their harmonic, transverse frequencies. Stability away from Γ wasn't calculated. Intensities are areas, averaged over directions and for a mole of the formula as it's written. A relative one has the largest as 100, and is null where symmetry forbids the line. Brackets give the direction of the field that is absorbed. Only the main shares of the kinetic energy are given.", "The remaining notes are on the crystal's structure and ground state.", "The gap in r²SCAN+rVV10 is typically 20 to 30% too narrow, by our tests."], "caution": "Some of these results are doubtful; see the notes after them.", "structure": {"cell": {"a": 7.356, "b": 6.777, "c": 8.402}, "sites": [["Se", "4a", -0.0025, 0.1759, 0.0736], ["Se", "4a", 0.3114, 0.7745, 0.1034], ["S", "4a", 0.2485, 0.5708, 0.3108], ["S", "4a", 0.2463, 0.0648, 0.2009]], "relaxed_in": "r²SCAN+rVV10", "starting_structure": "a calculated one from the Alexandria database"}, "values": {"infrared_active_lines": 33, "strongest_line_cm-1": 298, "its_intensity_km_per_mol": 10.7, "total_intensity_km_per_mol": 43.6, "highest_polar_longitudinal_frequency_cm-1": 393, "lines": [{"frequency_cm-1": 41, "symmetry": "A", "relative_intensity": null, "raman_active": true, "kinetic_energy": "Se 79%, S 21%"}, {"frequency_cm-1": 47, "symmetry": "B1 (∥ c)", "relative_intensity": 0, "raman_active": true, "kinetic_energy": "Se 90%"}, {"frequency_cm-1": 48, "symmetry": "A", "relative_intensity": null, "raman_active": true, "kinetic_energy": "Se 73%, S 27%"}, {"frequency_cm-1": 48, "symmetry": "B3 (∥ a)", "relative_intensity": 0, "raman_active": true, "kinetic_energy": "Se 79%, S 21%"}, {"frequency_cm-1": 51, "symmetry": "B2 (∥ b)", "relative_intensity": 0, "raman_active": true, "kinetic_energy": "Se 77%, S 23%"}, {"frequency_cm-1": 52, "symmetry": "B3 (∥ a)", "relative_intensity": 0, "raman_active": true, "kinetic_energy": "Se 78%, S 22%"}, {"frequency_cm-1": 57, "symmetry": "B2 (∥ b)", "relative_intensity": 1, "raman_active": true, "kinetic_energy": "Se 82%, S 18%"}, {"frequency_cm-1": 58, "symmetry": "A", "relative_intensity": null, "raman_active": true, "kinetic_energy": "Se 82%, S 18%"}, {"frequency_cm-1": 62, "symmetry": "B1 (∥ c)", "relative_intensity": 5, "raman_active": true, "kinetic_energy": "Se 76%, S 24%"}, {"frequency_cm-1": 67, "symmetry": "B3 (∥ a)", "relative_intensity": 4, "raman_active": true, "kinetic_energy": "Se 77%, S 23%"}, {"frequency_cm-1": 69, "symmetry": "A", "relative_intensity": null, "raman_active": true, "kinetic_energy": "Se 75%, S 25%"}, {"frequency_cm-1": 73, "symmetry": "B1 (∥ c)", "relative_intensity": 1, "raman_active": true, "kinetic_energy": "Se 80%, S 20%"}, {"frequency_cm-1": 78, "symmetry": "B2 (∥ b)", "relative_intensity": 6, "raman_active": true, "kinetic_energy": "Se 82%, S 18%"}, {"frequency_cm-1": 86, "symmetry": "B1 (∥ c)", "relative_intensity": 0, "raman_active": true, "kinetic_energy": "S 91%"}, {"frequency_cm-1": 105, "symmetry": "B2 (∥ b)", "relative_intensity": 5, "raman_active": true, "kinetic_energy": "Se 55%, S 45%"}, {"frequency_cm-1": 108, "symmetry": "B3 (∥ a)", "relative_intensity": 9, "raman_active": true, "kinetic_energy": "S 71%, Se 29%"}, {"frequency_cm-1": 109, "symmetry": "A", "relative_intensity": null, "raman_active": true, "kinetic_energy": "Se 66%, S 34%"}, {"frequency_cm-1": 124, "symmetry": "A", "relative_intensity": null, "raman_active": true, "kinetic_energy": "Se 54%, S 46%"}, {"frequency_cm-1": 126, "symmetry": "B3 (∥ a)", "relative_intensity": 20, "raman_active": true, "kinetic_energy": "Se 70%, S 30%"}, {"frequency_cm-1": 128, "symmetry": "B2 (∥ b)", "relative_intensity": 15, "raman_active": true, "kinetic_energy": "S 60%, Se 40%"}, {"frequency_cm-1": 133, "symmetry": "B1 (∥ c)", "relative_intensity": 0, "raman_active": true, "kinetic_energy": "Se 70%, S 30%"}, {"frequency_cm-1": 159, "symmetry": "A", "relative_intensity": null, "raman_active": true, "kinetic_energy": "S 70%, Se 30%"}, {"frequency_cm-1": 164, "symmetry": "B2 (∥ b)", "relative_intensity": 10, "raman_active": true, "kinetic_energy": "S 56%, Se 44%"}, {"frequency_cm-1": 165, "symmetry": "B3 (∥ a)", "relative_intensity": 10, "raman_active": true, "kinetic_energy": "Se 81%, S 19%"}, {"frequency_cm-1": 171, "symmetry": "B1 (∥ c)", "relative_intensity": 0, "raman_active": true, "kinetic_energy": "Se 85%"}, {"frequency_cm-1": 197, "symmetry": "A", "relative_intensity": null, "raman_active": true, "kinetic_energy": "S 57%, Se 43%"}, {"frequency_cm-1": 201, "symmetry": "B2 (∥ b)", "relative_intensity": 6, "raman_active": true, "kinetic_energy": "Se 50%, S 50%"}, {"frequency_cm-1": 204, "symmetry": "B1 (∥ c)", "relative_intensity": 56, "raman_active": true, "kinetic_energy": "S 85%, Se 15%"}, {"frequency_cm-1": 206, "symmetry": "B3 (∥ a)", "relative_intensity": 0, "raman_active": true, "kinetic_energy": "S 87%"}, {"frequency_cm-1": 289, "symmetry": "A", "relative_intensity": null, "raman_active": true, "kinetic_energy": "S 77%, Se 23%", "motion": "stretches Se–S"}, {"frequency_cm-1": 290, "symmetry": "B2 (∥ b)", "relative_intensity": 0, "raman_active": true, "kinetic_energy": "S 76%, Se 24%", "motion": "stretches Se–S"}, {"frequency_cm-1": 298, "symmetry": "B3 (∥ a)", "relative_intensity": 100, "raman_active": true, "kinetic_energy": "S 71%, Se 29%", "motion": "stretches Se–S"}, {"frequency_cm-1": 304, "symmetry": "B1 (∥ c)", "relative_intensity": 12, "raman_active": true, "kinetic_energy": "S 73%, Se 27%", "motion": "stretches Se–S"}, {"frequency_cm-1": 311, "symmetry": "B3 (∥ a)", "relative_intensity": 7, "raman_active": true, "kinetic_energy": "S 68%, Se 32%", "motion": "stretches Se–S"}, {"frequency_cm-1": 311, "symmetry": "B1 (∥ c)", "relative_intensity": 3, "raman_active": true, "kinetic_energy": "S 68%, Se 32%", "motion": "stretches Se–S"}, {"frequency_cm-1": 324, "symmetry": "A", "relative_intensity": null, "raman_active": true, "kinetic_energy": "S 72%, Se 28%", "motion": "stretches Se–S"}, {"frequency_cm-1": 330, "symmetry": "B2 (∥ b)", "relative_intensity": 13, "raman_active": true, "kinetic_energy": "S 74%, Se 26%", "motion": "stretches Se–S"}, {"frequency_cm-1": 355, "symmetry": "A", "relative_intensity": null, "raman_active": true, "kinetic_energy": "S 78%, Se 22%", "motion": "stretches Se–S"}, {"frequency_cm-1": 362, "symmetry": "B2 (∥ b)", "relative_intensity": 12, "raman_active": true, "kinetic_energy": "S 75%, Se 25%", "motion": "stretches Se–S"}, {"frequency_cm-1": 373, "symmetry": "B1 (∥ c)", "relative_intensity": 7, "raman_active": true, "kinetic_energy": "S 78%, Se 22%", "motion": "stretches Se–S"}, {"frequency_cm-1": 377, "symmetry": "B3 (∥ a)", "relative_intensity": 7, "raman_active": true, "kinetic_energy": "S 78%, Se 22%", "motion": "stretches Se–S"}, {"frequency_cm-1": 379, "symmetry": "B3 (∥ a)", "relative_intensity": 81, "raman_active": true, "kinetic_energy": "S 81%, Se 19%", "motion": "stretches Se–S"}, {"frequency_cm-1": 383, "symmetry": "B1 (∥ c)", "relative_intensity": 7, "raman_active": true, "kinetic_energy": "S 79%, Se 21%", "motion": "stretches Se–S"}, {"frequency_cm-1": 392, "symmetry": "A", "relative_intensity": null, "raman_active": true, "kinetic_energy": "S 76%, Se 24%", "motion": "stretches Se–S"}, {"frequency_cm-1": 393, "symmetry": "B2 (∥ b)", "relative_intensity": 10, "raman_active": true, "kinetic_energy": "S 76%, Se 24%", "motion": "stretches Se–S"}]}, "ground_state": {"method": "r²SCAN+rVV10", "program": "dft", "energy_above_hull_meV_per_atom": 56, "magnetic_order": "none"}, "notes_on_the_results": {"notes": ["The second strongest line, at 379 cm⁻¹, is 81% as strong as the strongest, so a small error could make them change places.", "The Born charges, as means over directions and each element's atoms, are 0.31 for Se and −0.31 for S. A line's dipole needn't follow from the mean Born charges, since their principal values run from −0.43 to 1.38 for Se and from −0.76 to 0.23 for S.", "The remaining notes are on the crystal's structure and ground state.", "The crystal's relaxation moved far from the starting structure.", "Another structure of this formula, one built by analogy with a form of TeSe, in space group P1, lies 14 meV per atom below the crystal."]}, "run_times": {"this_property": ["r²SCAN+rVV10 finite-difference Γ-point phonons with their ground state (16 atoms, 36 k-points): 1.8 min on 16 vCPUs (AMD EPYC).", "r²SCAN DFPT permittivity and Born charges with their ground state (16 atoms, 36 k-points, further k-points of its own for the field's response): 28 s on 16 vCPUs (AMD EPYC).", "Together these used 36 vCPU-minutes."]}}